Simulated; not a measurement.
{"formula": "Zr5CP3", "space_group": "P6_3/mcm", "property": "electric field gradients and quadrupole couplings", "method": {"name": "r²SCAN", "program": "dft", "known_error": "In our tests on 74 crystals, 83 quadrupole couplings of various elements lay typically 10% from the measured ones, and within 25% four times in five, though small ones can be far off."}, "notes": ["The gradients are for atoms at rest. Vzz is the tensor's principal value of largest size. A coupling is the size of eQVzz/h, for the isotope's tabulated quadrupole moment Q (Stone, IAEA, INDC(NDS)-0833, 2021). A site's number counts its element's sites in the structure's order."], "caution": "Some of these results are doubtful; see the notes after them.", "structure": {"cell": {"a": 7.746, "c": 5.66}, "sites": [["Zr", "4d", "1/3", "2/3", 0], ["Zr", "6g", 0.2368, 0, 0.25], ["C", "2b", 0, 0, 0], ["P", "6g", 0.5981, 0, 0.25]], "relaxed_in": "r²SCAN", "starting_structure": "a guess, made by putting other elements into another crystal's structure, and relaxing or resizing it with learned potentials"}, "values": {"sites": {"Zr1": {"Vzz_1e21_V_per_m2": 0.96, "asymmetry": 0.0, "Vzz_axis": "along c (towards a neighbouring Zr)", "isotope": "91Zr", "quadrupole_coupling_size_MHz": 4.07, "highest_NQR_line_MHz": 1.22}, "Zr2": {"Vzz_1e21_V_per_m2": 6.74, "asymmetry": 0.92, "Vzz_axis": "along c", "isotope": "91Zr", "quadrupole_coupling_size_MHz": 28.7, "highest_NQR_line_MHz": 7.69}, "C": {"Vzz_1e21_V_per_m2": -0.77, "asymmetry": 0.0}, "P": {"Vzz_1e21_V_per_m2": 3.47, "asymmetry": 0.49}}}, "ground_state": {"method": "r²SCAN", "program": "dft", "energy_above_hull_meV_per_atom": 81, "magnetic_order": "none"}, "notes_on_the_results": {"notes": ["At C and P, a coarser mesh of k-points may change the gradient by up to a quarter, or by 0.04 × 10²¹ V/m² where it is small.", "Where the asymmetry is near 1, Vzz's sign and axis say little."]}, "run_times": {"this_property": ["r²SCAN single point with electric field gradients, 2 runs (18 atoms): 8 s (441 k-points) and 12 s (891 k-points) on 16 vCPUs (AMD EPYC)."]}}